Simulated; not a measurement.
{"formula": "Sb2Se2S", "space_group": "R-3m", "property": "band gap under pressure", "method": {"name": "r²SCAN+rVV10, from cells of slightly less and more volume with the shape and atoms relaxed, at 0 K", "program": "dft", "known_error": "In our tests of r²SCAN on nine mostly stiff crystals without moments, the gap's dE/d ln V was on average 1.0 eV from the measured one and its dE/dP 7 meV per GPa, though a soft crystal's error per GPa can be many times that."}, "notes": ["Its molecules, chains or layers are only weakly bound to one another, so the modulus, and any slope per GPa, is rough.", "The remaining notes are on the crystal's structure and ground state.", "With spin–orbit coupling a gap in r²SCAN+rVV10 is usually too narrow, so it needn't be nearer the real one than the gap without."], "caution": "Some of these results are doubtful; see the notes after them.", "structure": {"cell": {"a": 3.984, "c": 28.56}, "sites": [["Sb", "6c", 0, 0, 0.395], ["Se", "6c", 0, 0, 0.2169], ["S", "3a", 0, 0, 0]], "relaxed_in": "r²SCAN+rVV10", "starting_structure": "a calculated one from the Alexandria database"}, "values": {"gap_slope_with_pressure_meV_per_GPa": -154, "gap_slope_with_log_volume_eV": 4.89, "least_direct_gap_slope_with_log_volume_eV": 4.89, "hydrostatic_bulk_modulus_GPa": 31.7}, "ground_state": {"method": "r²SCAN+rVV10", "program": "dft", "energy_above_hull_meV_per_atom": 24, "band_gap_eV": 0.12, "band_gap_with_spin_orbit_eV": 0.0, "magnetic_order": "none"}, "notes_on_the_results": {"notes": ["With 1% less and more volume (steps of 0.01 in ln V), and the shape and atoms relaxed, the pressure changes by +0.33 and −0.30 GPa, which is a bulk modulus of 31.7 GPa. Each 1% of volume changes a by 0.14% and c by 0.71%.", "The r²SCAN+rVV10 gap changes by −49 meV when squeezed and by +49 meV when stretched, so dE/d ln V is 4.89 eV and dE/dP is −154.4 meV per GPa.", "The gap stays direct, so the least direct gap has nearly the same slope.", "Spin–orbit coupling closes the gap in r²SCAN+rVV10, so these values, which leave it out, may be far off.", "The remaining notes are on the crystal's structure and ground state.", "Learned potentials relaxed some other structures of this formula and put them higher, and DFT didn't calculate them, so one may still be lower.", "In r²SCAN+rVV10, a gap as narrow as this crystal's is often half the real one, or less."]}, "run_times": {"this_property": ["r²SCAN+rVV10 relaxation in a fixed cell, 5 runs (5 atoms, 392 k-points): from 4 s (1 step) to 9 s (4 steps) on 16 vCPUs (AMD EPYC), summing to 31 s.", "r²SCAN+rVV10 single point with band energies (5 atoms, 392 k-points, bands at 208 k-points): 9 s on 16 vCPUs (AMD EPYC).", "r²SCAN+rVV10 single point with band energies, 2 runs (5 atoms, 242 k-points, bands at 104 k-points): 9 s each on 4 vCPUs (AMD EPYC).", "Together these used 12 vCPU-minutes."]}}